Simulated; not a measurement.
{"formula": "LaRh6SiSb3", "space_group": "P-6m2", "property": "orbital make-up of the electronic states", "method": {"name": "r²SCAN, with Löwdin's projections of the states", "program": "our DFT code", "known_error": "In our tests on 61 crystals, our DFT code and VASP agreed within 0.05 eV on a centre and 1 point on a share nine times in ten, but another choice of orbitals often changes a share by 10 to 60% of itself, and typically moves a centre by 0.1 eV, or by 0.3 for an early metal's d and 0.7 for a metal's p."}, "notes": ["Our DFT code projects the states on free atoms' orbitals, made orthogonal by Löwdin's method, and our own script averages over energy, so counts and shares are approximate.", "A shell's centre is the mean energy of the middle 80% of its filled states, over all its element's atoms, and its marks are the means around their 10% and 90% points. Its count includes its share of the bonds, so a formally empty shell has one too.", "Energies are from the Fermi level, and states are counted down to −12 eV, or −17 for La 5d, Si 3p, Sb 5s and Sb 5p. A shell may have gaps between its marks, so its centre is a mean and needn't be a level. Weight in a distant band can pull a mark far out, and the centre too.", "Densities of states are of both spins, and are converged to about 5%, except beside narrow peaks and in dips. Those at the Fermi level are averaged over about 0.1 eV, so beside a steep edge they take in its tail.", "The rest of the states lies in shells that aren't named, such as most elements' outer s, or in no orbital, as between the atoms. Most metals' empty p shells aren't projected on, so their neighbours' counts and shares take in part of that weight.", "The d shell of La is wide enough to take in part of the neighbours' states, so its weight in the filled states and at the Fermi level can be too high.", "The f shell of La is empty in the free atom, so its count is mixed in from other states, and its weight in the filled states and at the Fermi level depends much on the projection.", "These states are calculated without spin–orbit coupling, which would split Sb 5p."], "structure": {"cell": {"a": 7.443, "c": 4}, "sites": [["La", "1a", 0, 0, 0], ["Rh", "3j", 0.5241, 0.4759, 0], ["Rh", "3k", 0.2095, 0.7905, 0.5], ["Si", "1c", "1/3", "2/3", 0], ["Sb", "3k", 0.807, 0.193, 0.5]], "relaxed_in": "r²SCAN", "starting_structure": "a calculated one from the Open Quantum Materials Database"}, "values": {"filled_shells": {"La 5d": {"electrons_per_atom": 2.3, "centre_eV": -3.26, "lower_mark_eV": null, "upper_mark_eV": -0.8}, "La 4f": {"electrons_per_atom": 0.2, "centre_eV": -2.08, "lower_mark_eV": -5.3, "upper_mark_eV": -0.4}, "Rh 4d": {"electrons_per_atom": 8.4, "centre_eV": -2.82, "lower_mark_eV": -5.2, "upper_mark_eV": -1.2}, "Si 3p": {"electrons_per_atom": 2.6, "centre_eV": -4.56, "lower_mark_eV": -6.2, "upper_mark_eV": -1.9}, "Sb 5s": {"electrons_per_atom": 1.5, "centre_eV": -10.58, "lower_mark_eV": -12.3, "upper_mark_eV": -5.8}, "Sb 5p": {"electrons_per_atom": 3.2, "centre_eV": -4.47, "lower_mark_eV": -6.6, "upper_mark_eV": -1.5}}, "states_at_the_fermi_level_per_eV_per_atom": 0.57, "mean_states_per_eV_per_atom_in_ranges_from_the_fermi_level": {"−1.5 to 0 eV": 0.6, "−0.3 to 0 eV": 0.43, "0 to 0.3 eV": 0.53, "0 to 1.5 eV": 0.51}, "shares_at_the_fermi_level_percent": {"Rh 4d": 67, "Sb 5p": 15, "La 5d": 6, "Si 3p": 4, "Sb 5s": 2, "La 4f": 1, "the rest": 5}, "states_at_the_fermi_level_per_eV_per_atom_of_its_element": {"La 5d": 0.4, "La 4f": 0.073, "Rh 4d": 0.7, "Si 3p": 0.23, "Sb 5s": 0.04, "Sb 5p": 0.32}}, "ground_state": {"method": "r²SCAN", "program": "our DFT code", "energy_above_hull_meV_per_atom": 7, "magnetic_order": "none"}, "notes_on_the_results": {"notes": ["Part of La 5d lies far down, among the s bands, which pull its lower mark down to −8.4 eV, so that isn't given as a value.", "Within 1.5 eV of the Fermi level the density of states, per eV and atom and averaged over about 0.1 eV, is highest (1.45) at the lower end of that range. Within 1.5 eV of the Fermi level it is lowest (0.31) at +0.70 eV."]}, "run_times": {"this_property": ["Our DFT code, r²SCAN single point with density of states (11 atoms, 324 k-points, 1,600-point k-mesh for the density of states): 30 s on 16 vCPUs (AMD EPYC)."]}}